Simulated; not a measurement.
{"formula": "Cs2AgRuCl6", "space_group": "Fm-3m", "property": "magnetic ground state among collinear orders", "method": {"name": "r²SCAN+rVV10", "program": "dft", "known_error": "On insulators without a U in our tests, it told rightly whether a magnet has a net moment or is an antiferromagnet in 124 of 135, missed measured ordered moments by 0.4 μB on average, and gave an order to 9 of 22 that really have none. Its competing phases and elements may have used any of our builds. Put on one zero, their energies agreed within 0.13 meV per atom in nine of ten, but about one magnetic run in fifty ended in another state."}, "notes": ["The moments are spins alone, and a site's is that within a sphere whose radius is about 0.4 of its atom's shortest bond. That holds only a third to three quarters of a 4d or 5d ion's spin.", "Without a U, the gap in r²SCAN+rVV10 of a compound with moments on an open d shell can be several times too narrow."], "caution": "Some of these results are doubtful; see the notes after them.", "values": {"magnetic_order": "antiferromagnetic", "kind_of_order_is_decided_in_this_method": true, "net_moment_μB_per_formula_unit": 0.0, "site_moments_μB": {"Ru": [0.75, -0.75]}, "list_of_orders_from_another_structure_or_filling": [{"order": "the ground state's order (spins opposed in half of the Ru–Ru pairs at 7.16 Å)", "energy_meV_per_magnetic_atom": -168}, {"order": "spins opposed in 2/3 of the Ru–Ru pairs at 7.16 Å", "energy_meV_per_magnetic_atom": -141}, {"order": "parallel spins", "energy_meV_per_magnetic_atom": 0}, {"order": "no moments", "energy_meV_per_magnetic_atom": 157}]}, "structure": {"cell": {"a": 10.142}, "sites": [["Cs", "8c", 0.25, 0.25, 0.25], ["Ag", "4a", 0, 0, 0], ["Ru", "4b", 0.5, 0.5, 0.5], ["Cl", "24e", 0.2644, 0, 0]], "relaxed_in": "r²SCAN+rVV10", "starting_structure": "a calculated one from the Alexandria database"}, "ground_state": {"method": "r²SCAN+rVV10", "program": "dft", "energy_above_hull_meV_per_atom": 3}, "notes_on_the_results": {"notes": ["By their coarse meshes of k-points, the list's energies can be several meV off.", "Spins are opposed in half of the Ru–Ru pairs at 7.17 Å and in all at 10.14 Å. The spins form alternating (111) layers, 5.9 Å apart. With its spins parallel, the net moment is 1.00 μB per formula unit, which counts the spin outside the spheres too.", "This is the lowest state found from ten collinear starts. The list's distances and energies, per Ru, are from rougher runs with fewer k-points, on the structure to which parallel spins first relaxed. With the full k-points, this state lies 15.5 meV per Ru below parallel spins. In the list, the states at 0 and +157 are metals.", "The starting structure's symmetry leaves electrons in a partly filled degenerate level, which this order's lower symmetry splits. Parallel spins weren't found with the same distortion, so the small difference between the two may hold more than a coupling of the spins.", "The list is from before parallel spins gained 154 meV per Ru, so its differences hold much of that gain, and aren't couplings of the spins.", "The ground state leaves out spin–orbit coupling, which is strong on Ru, and can change or remove the moments, and with them the order and any gap."]}}